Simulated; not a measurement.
{"formula": "Cs2ReBr5F", "space_group": "I4mm", "property": "orbital make-up of the electronic states", "method": {"name": "r²SCAN+rVV10, with Löwdin's projections of the states", "program": "our DFT code", "known_error": "In our tests on 61 crystals, our DFT code and VASP agreed within 0.05 eV on a centre and 1 point on a share nine times in ten, but another choice of orbitals often changes a share by 10 to 60% of itself, and typically moves a centre by 0.1 eV, or by 0.3 for an early metal's d and 0.7 for a metal's p."}, "notes": ["Our DFT code projects the states on free atoms' orbitals, made orthogonal by Löwdin's method, and our own script averages over energy, so counts and shares are approximate.", "A shell's centre is the mean energy of the middle 80% of its filled states, over all its element's atoms, and its marks are the means around their 10% and 90% points. Its count includes its share of the bonds, so a formally empty shell has one too.", "What a shell has below the lowest energy that is counted, as in the 2s bands of N, O and F, is left out, so its count can be short.", "Energies are from the valence-band top, and states are counted down to −12 eV, or −17 for Cs 5p. A shell may have gaps between its marks, so its centre is a mean and needn't be a level. Weight in a distant band can pull a mark far out, and the centre too.", "The shares of the highest filled and the lowest empty state are means over any states that are degenerate with them. Those within 0.3 eV can differ, since a flatter band nearby can outweigh that state.", "The rest of the states lies in shells that aren't named, such as most elements' outer s, or in no orbital, as between the atoms. Most metals' empty p shells aren't projected on, so their neighbours' counts and shares take in part of that weight.", "The empty d shell of Cs isn't projected on, so the other atoms' shares take in part of that weight.", "These states are calculated without spin–orbit coupling, which would split Br 4p, Cs 5p and Re 5d.", "The remaining notes are on the crystal's structure and ground state.", "Without a U, the gap in r²SCAN+rVV10 of a compound with moments on an open d shell can be several times too narrow.", "The magnetic orders were compared without spin–orbit coupling, which is strong on Re, and can change which is lowest.", "r²SCAN+rVV10 can choose the wrong magnetic order, or give one to a crystal that really has none."], "values": {"filled_shells": {"Cs 5p": {"electrons_per_atom": 6.0, "centre_eV": -7.29, "lower_mark_eV": -7.4, "upper_mark_eV": -7.1}, "Re 5d": {"electrons_per_atom": 5.0, "centre_eV": -2.86, "lower_mark_eV": -5.1, "upper_mark_eV": -0.2}, "Br 4p": {"electrons_per_atom": 5.4, "centre_eV": -2.3, "lower_mark_eV": -4.2, "upper_mark_eV": -1.0}, "F 2p": {"electrons_per_atom": 5.6, "centre_eV": -4.44, "lower_mark_eV": -5.7, "upper_mark_eV": -2.1}}, "shares_within_0.3_eV_of_the_valence_band_top_percent": {"Re 5d": 55, "Br 4p": 34, "F 2p": 8, "the rest": 3}, "shares_within_0.3_eV_of_the_conduction_band_bottom_percent": {"Re 5d": 77, "Br 4p": 18, "F 2p": 1, "the rest": 4}, "shares_of_the_highest_filled_state_percent": {"Re 5d": 54, "Br 4p": 37, "F 2p": 8, "the rest": 1}, "shares_of_the_lowest_empty_state_percent": {"Re 5d": 77, "Br 4p": 18, "the rest": 4}}, "structure": {"cell": {"a": 7.436, "c": 10.583}, "sites": [["Cs", "4b", 0, 0.5, 0], ["Re", "2a", 0, 0, 0.2474], ["Br", "2a", 0, 0, 0.0095], ["Br", "8c", 0.2399, 0.2399, 0.2512], ["F", "2a", 0, 0, 0.4314]], "relaxed_in": "r²SCAN+rVV10", "starting_structure": "a calculated one from the Alexandria database"}, "ground_state": {"method": "r²SCAN+rVV10", "program": "our DFT code", "energy_above_hull_meV_per_atom": 32, "magnetic_order": "antiferromagnetic"}, "notes_on_the_results": {"notes": ["The highest energy at which Cs 5p holds most of the states is −7.18 eV, and the next band begins 1.30 eV above that."]}, "run_times": {"this_property": ["Our DFT code, r²SCAN+rVV10 single point with density of states (18 atoms, 48 k-points, 384-point k-mesh for the density of states, spin-polarised): 81 s on 16 vCPUs (AMD EPYC)."]}}